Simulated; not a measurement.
{"series": "on hydroxylated monoclinic HfO₂(-111), with 2.3 terminal OH and 2.3 bridging OH per nm²: first a precursor of Si binds at O–H and loses Cl as HCl; and in this step H₂O replaces the grafted group's Cl with OH, releasing HCl", "what_changes": "the rest of the precursor", "about": "These values are gathered from the members' own records, and the series may have further members that aren't given here. A pair of members is compared in the methods that have both. The methods disagree on it if two put it in opposite orders, each by more than any stated margin, and it's otherwise too close to tell if one is within that margin. Signs are counted likewise. A percentage is null where the mean size is within the margin. Agreement between methods doesn't show that they're right.", "quantities": [{"quantity": "the barrier from the lowest earlier minimum on the surface to the saddle, in eV", "methods_and_checks": ["Plane-wave PAW DFT on slabs in VASP 6.6.1, with no zero-point terms. A learned potential proposed the structures, r²SCAN+rVV10 converged them, and any other method is a single point on those. This sort of step missed our check against measurements. Against 4 measured apparent activation energies, of silanes with silica's OH and of water with Al–CH₃, with zero-point terms added, r²SCAN+rVV10 was off by 0.27 eV on average (31% of their mean size), and too low in 2. On the same structures the error was 0.26 eV (30%) in HSE06-D3(BJ), 0.28 eV (33%) in rev-vdW-DF2, 0.48 eV (56%) in RPBE. Of 5 differences over 0.3 eV between those cases, r²SCAN+rVV10 had the right sign in 3, and was off by 0.45 eV (55%) on average. One reference was measured in supercritical CO₂, and one is our slope through two measured rates. No barrier of a metal precursor, or on a nitride, was checked. As a rough test of energies, one molecule's ligand exchanges in r²SCAN+rVV10 released this share of a whole cycle's measured heat, which includes the film's condensation: 72% for Al₂O₃. These checks, and any counts of repeated searches, are from calculations in our DFT code, another code. On our DFT code's structures for 81 cases, VASP's barriers and energies differed from that code's by a mean 0.016 eV in r²SCAN+rVV10 (1.4% of their mean size), by 0.009 eV or less in HSE06-D3(BJ) and RPBE (under 1%), and by 0.031 eV in rev-vdW-DF2 (3%). In the 38 quickest of 64 cases that were repeated whole, r²SCAN+rVV10's values differed by a median 0.013 eV (1%). But three of those searches ended with another path or site, and had values up to fourfold, or 1.5 eV, apart. RPBE has no dispersion term, so can put a state that dispersion binds, as it does a large adsorbed molecule, far too high. The methods' agreement is therefore also counted without it."], "members": [{"member": "SiCl₄", "note": "Its own record lists a doubt.", "r²SCAN+rVV10": 1.41, "HSE06-D3(BJ)": 1.49, "rev-vdW-DF2": 1.33, "RPBE": 1.2}, {"member": "Si₂Cl₆", "note": "Its own record lists a doubt. A ligand on its prepared surface had gained or lost an atom. It counts from the gas bound at another site.", "r²SCAN+rVV10": 1.5, "HSE06-D3(BJ)": 1.54, "rev-vdW-DF2": 1.43, "RPBE": 1.4}], "agreement": {"margin": 0.03, "all methods but RPBE": {"on_each_member's_sign": {"agree": 2, "disagree": 0}, "on_each_pair's_order": {"agree": 1, "disagree": 0}}, "all methods": {"on_each_member's_sign": {"agree": 2, "disagree": 0}, "on_each_pair's_order": {"agree": 1, "disagree": 0}}, "HSE06-D3(BJ) against r²SCAN+rVV10": {"on_each_member's_sign": {"agree": 2, "disagree": 0}, "on_each_pair's_order": {"agree": 1, "disagree": 0}, "mean_difference": 0.06, "mean_absolute_difference_as_percent_of_the_mean_size": 4.1, "mean_absolute_difference_in_changes_between_members_as_percent_of_their_mean_size": 44.4}, "rev-vdW-DF2 against r²SCAN+rVV10": {"on_each_member's_sign": {"agree": 2, "disagree": 0}, "on_each_pair's_order": {"agree": 1, "disagree": 0}, "mean_difference": -0.075, "mean_absolute_difference_as_percent_of_the_mean_size": 5.2, "mean_absolute_difference_in_changes_between_members_as_percent_of_their_mean_size": 11.1}, "RPBE against r²SCAN+rVV10": {"on_each_member's_sign": {"agree": 2, "disagree": 0}, "on_each_pair's_order": {"agree": 1, "disagree": 0}, "mean_difference": -0.155, "mean_absolute_difference_as_percent_of_the_mean_size": 10.7, "mean_absolute_difference_in_changes_between_members_as_percent_of_their_mean_size": 122.2}}}, {"quantity": "the largest rise on the whole way from the reactants to the products, any desorption included, in eV", "methods_and_checks": ["Plane-wave PAW DFT on slabs in VASP 6.6.1, with no zero-point terms. A learned potential proposed the structures, r²SCAN+rVV10 converged them, and any other method is a single point on those. This sort of step missed our check against measurements. Against 4 measured apparent activation energies, of silanes with silica's OH and of water with Al–CH₃, with zero-point terms added, r²SCAN+rVV10 was off by 0.27 eV on average (31% of their mean size), and too low in 2. On the same structures the error was 0.26 eV (30%) in HSE06-D3(BJ), 0.28 eV (33%) in rev-vdW-DF2, 0.48 eV (56%) in RPBE. Of 5 differences over 0.3 eV between those cases, r²SCAN+rVV10 had the right sign in 3, and was off by 0.45 eV (55%) on average. One reference was measured in supercritical CO₂, and one is our slope through two measured rates. No barrier of a metal precursor, or on a nitride, was checked. As a rough test of energies, one molecule's ligand exchanges in r²SCAN+rVV10 released this share of a whole cycle's measured heat, which includes the film's condensation: 72% for Al₂O₃. These checks, and any counts of repeated searches, are from calculations in our DFT code, another code. On our DFT code's structures for 81 cases, VASP's barriers and energies differed from that code's by a mean 0.016 eV in r²SCAN+rVV10 (1.4% of their mean size), by 0.009 eV or less in HSE06-D3(BJ) and RPBE (under 1%), and by 0.031 eV in rev-vdW-DF2 (3%). In the 38 quickest of 64 cases that were repeated whole, r²SCAN+rVV10's values differed by a median 0.013 eV (1%). But three of those searches ended with another path or site, and had values up to fourfold, or 1.5 eV, apart. RPBE has no dispersion term, so can put a state that dispersion binds, as it does a large adsorbed molecule, far too high. The methods' agreement is therefore also counted without it."], "members": [{"member": "SiCl₄", "note": "Its own record lists a doubt.", "r²SCAN+rVV10": 1.41, "HSE06-D3(BJ)": 1.49, "rev-vdW-DF2": 1.33, "RPBE": 1.2}, {"member": "Si₂Cl₆", "note": "Its own record lists a doubt. A ligand on its prepared surface had gained or lost an atom. It counts from the gas bound at another site.", "r²SCAN+rVV10": 1.5, "HSE06-D3(BJ)": 1.54, "rev-vdW-DF2": 1.43, "RPBE": 1.4}], "agreement": {"margin": 0.03, "all methods but RPBE": {"on_each_member's_sign": {"agree": 2, "disagree": 0}, "on_each_pair's_order": {"agree": 1, "disagree": 0}}, "all methods": {"on_each_member's_sign": {"agree": 2, "disagree": 0}, "on_each_pair's_order": {"agree": 1, "disagree": 0}}, "HSE06-D3(BJ) against r²SCAN+rVV10": {"on_each_member's_sign": {"agree": 2, "disagree": 0}, "on_each_pair's_order": {"agree": 1, "disagree": 0}, "mean_difference": 0.06, "mean_absolute_difference_as_percent_of_the_mean_size": 4.1, "mean_absolute_difference_in_changes_between_members_as_percent_of_their_mean_size": 44.4}, "rev-vdW-DF2 against r²SCAN+rVV10": {"on_each_member's_sign": {"agree": 2, "disagree": 0}, "on_each_pair's_order": {"agree": 1, "disagree": 0}, "mean_difference": -0.075, "mean_absolute_difference_as_percent_of_the_mean_size": 5.2, "mean_absolute_difference_in_changes_between_members_as_percent_of_their_mean_size": 11.1}, "RPBE against r²SCAN+rVV10": {"on_each_member's_sign": {"agree": 2, "disagree": 0}, "on_each_pair's_order": {"agree": 1, "disagree": 0}, "mean_difference": -0.155, "mean_absolute_difference_as_percent_of_the_mean_size": 10.7, "mean_absolute_difference_in_changes_between_members_as_percent_of_their_mean_size": 122.2}}}, {"quantity": "the saddle's energy from the gas, in eV", "methods_and_checks": ["Plane-wave PAW DFT on slabs in VASP 6.6.1, with no zero-point terms. A learned potential proposed the structures, r²SCAN+rVV10 converged them, and any other method is a single point on those. This sort of step missed our check against measurements. Against 4 measured apparent activation energies, of silanes with silica's OH and of water with Al–CH₃, with zero-point terms added, r²SCAN+rVV10 was off by 0.27 eV on average (31% of their mean size), and too low in 2. On the same structures the error was 0.26 eV (30%) in HSE06-D3(BJ), 0.28 eV (33%) in rev-vdW-DF2, 0.48 eV (56%) in RPBE. Of 5 differences over 0.3 eV between those cases, r²SCAN+rVV10 had the right sign in 3, and was off by 0.45 eV (55%) on average. One reference was measured in supercritical CO₂, and one is our slope through two measured rates. No barrier of a metal precursor, or on a nitride, was checked. As a rough test of energies, one molecule's ligand exchanges in r²SCAN+rVV10 released this share of a whole cycle's measured heat, which includes the film's condensation: 72% for Al₂O₃. These checks, and any counts of repeated searches, are from calculations in our DFT code, another code. On our DFT code's structures for 81 cases, VASP's barriers and energies differed from that code's by a mean 0.016 eV in r²SCAN+rVV10 (1.4% of their mean size), by 0.009 eV or less in HSE06-D3(BJ) and RPBE (under 1%), and by 0.031 eV in rev-vdW-DF2 (3%). In the 38 quickest of 64 cases that were repeated whole, r²SCAN+rVV10's values differed by a median 0.013 eV (1%). But three of those searches ended with another path or site, and had values up to fourfold, or 1.5 eV, apart. RPBE has no dispersion term, so can put a state that dispersion binds, as it does a large adsorbed molecule, far too high. The methods' agreement is therefore also counted without it."], "members": [{"member": "SiCl₄", "note": "Its own record lists a doubt.", "r²SCAN+rVV10": -0.09, "HSE06-D3(BJ)": 0.08, "rev-vdW-DF2": 0.03, "RPBE": 0.46}, {"member": "Si₂Cl₆", "note": "Its own record lists a doubt. A ligand on its prepared surface had gained or lost an atom.", "r²SCAN+rVV10": 0.2, "HSE06-D3(BJ)": 0.33, "rev-vdW-DF2": 0.26, "RPBE": 0.76}], "agreement": {"margin": 0.03, "all methods but RPBE": {"on_each_member's_sign": {"agree": 1, "disagree": 1}, "on_each_pair's_order": {"agree": 1, "disagree": 0}}, "all methods": {"on_each_member's_sign": {"agree": 1, "disagree": 1}, "on_each_pair's_order": {"agree": 1, "disagree": 0}}, "HSE06-D3(BJ) against r²SCAN+rVV10": {"on_each_member's_sign": {"agree": 1, "disagree": 1}, "on_each_pair's_order": {"agree": 1, "disagree": 0}, "mean_difference": 0.15, "mean_absolute_difference_as_percent_of_the_mean_size": 103.4, "mean_absolute_difference_in_changes_between_members_as_percent_of_their_mean_size": 13.8}, "rev-vdW-DF2 against r²SCAN+rVV10": {"on_each_member's_sign": {"agree": 1, "disagree": 0, "too_close_to_tell": 1}, "on_each_pair's_order": {"agree": 1, "disagree": 0}, "mean_difference": 0.09, "mean_absolute_difference_as_percent_of_the_mean_size": 62.1, "mean_absolute_difference_in_changes_between_members_as_percent_of_their_mean_size": 20.7}, "RPBE against r²SCAN+rVV10": {"on_each_member's_sign": {"agree": 1, "disagree": 1}, "on_each_pair's_order": {"agree": 1, "disagree": 0}, "mean_difference": 0.555, "mean_absolute_difference_as_percent_of_the_mean_size": 382.8, "mean_absolute_difference_in_changes_between_members_as_percent_of_their_mean_size": 3.4}}}, {"quantity": "the adsorption energy, in eV", "methods_and_checks": ["Plane-wave PAW DFT on slabs in VASP 6.6.1, with no zero-point terms. A learned potential proposed the structures, r²SCAN+rVV10 converged them, and any other method is a single point on those. This sort of step missed our check against measurements. Against 4 measured apparent activation energies, of silanes with silica's OH and of water with Al–CH₃, with zero-point terms added, r²SCAN+rVV10 was off by 0.27 eV on average (31% of their mean size), and too low in 2. On the same structures the error was 0.26 eV (30%) in HSE06-D3(BJ), 0.28 eV (33%) in rev-vdW-DF2, 0.48 eV (56%) in RPBE. Of 5 differences over 0.3 eV between those cases, r²SCAN+rVV10 had the right sign in 3, and was off by 0.45 eV (55%) on average. One reference was measured in supercritical CO₂, and one is our slope through two measured rates. No barrier of a metal precursor, or on a nitride, was checked. As a rough test of energies, one molecule's ligand exchanges in r²SCAN+rVV10 released this share of a whole cycle's measured heat, which includes the film's condensation: 72% for Al₂O₃. These checks, and any counts of repeated searches, are from calculations in our DFT code, another code. On our DFT code's structures for 81 cases, VASP's barriers and energies differed from that code's by a mean 0.016 eV in r²SCAN+rVV10 (1.4% of their mean size), by 0.009 eV or less in HSE06-D3(BJ) and RPBE (under 1%), and by 0.031 eV in rev-vdW-DF2 (3%). In the 38 quickest of 64 cases that were repeated whole, r²SCAN+rVV10's values differed by a median 0.013 eV (1%). But three of those searches ended with another path or site, and had values up to fourfold, or 1.5 eV, apart. RPBE has no dispersion term, so can put a state that dispersion binds, as it does a large adsorbed molecule, far too high. The methods' agreement is therefore also counted without it."], "members": [{"member": "SiCl₄", "note": "Its own record lists a doubt.", "r²SCAN+rVV10": -1.47, "HSE06-D3(BJ)": -1.36, "rev-vdW-DF2": -1.3, "RPBE": -0.74}, {"member": "Si₂Cl₆", "note": "Its own record lists a doubt. A ligand on its prepared surface had gained or lost an atom.", "r²SCAN+rVV10": -1.3, "HSE06-D3(BJ)": -1.21, "rev-vdW-DF2": -1.17, "RPBE": -0.64}], "agreement": {"margin": 0.03, "all methods but RPBE": {"on_each_member's_sign": {"agree": 2, "disagree": 0}, "on_each_pair's_order": {"agree": 1, "disagree": 0}}, "all methods": {"on_each_member's_sign": {"agree": 2, "disagree": 0}, "on_each_pair's_order": {"agree": 1, "disagree": 0}}, "HSE06-D3(BJ) against r²SCAN+rVV10": {"on_each_member's_sign": {"agree": 2, "disagree": 0}, "on_each_pair's_order": {"agree": 1, "disagree": 0}, "mean_difference": 0.1, "mean_absolute_difference_as_percent_of_the_mean_size": 7.2, "mean_absolute_difference_in_changes_between_members_as_percent_of_their_mean_size": 11.8}, "rev-vdW-DF2 against r²SCAN+rVV10": {"on_each_member's_sign": {"agree": 2, "disagree": 0}, "on_each_pair's_order": {"agree": 1, "disagree": 0}, "mean_difference": 0.15, "mean_absolute_difference_as_percent_of_the_mean_size": 10.8, "mean_absolute_difference_in_changes_between_members_as_percent_of_their_mean_size": 23.5}, "RPBE against r²SCAN+rVV10": {"on_each_member's_sign": {"agree": 2, "disagree": 0}, "on_each_pair's_order": {"agree": 1, "disagree": 0}, "mean_difference": 0.695, "mean_absolute_difference_as_percent_of_the_mean_size": 50.2, "mean_absolute_difference_in_changes_between_members_as_percent_of_their_mean_size": 41.2}}}, {"quantity": "the reaction energy, in eV", "methods_and_checks": ["Plane-wave PAW DFT on slabs in VASP 6.6.1, with no zero-point terms. A learned potential proposed the structures, r²SCAN+rVV10 converged them, and any other method is a single point on those. This sort of step missed our check against measurements. Against 4 measured apparent activation energies, of silanes with silica's OH and of water with Al–CH₃, with zero-point terms added, r²SCAN+rVV10 was off by 0.27 eV on average (31% of their mean size), and too low in 2. On the same structures the error was 0.26 eV (30%) in HSE06-D3(BJ), 0.28 eV (33%) in rev-vdW-DF2, 0.48 eV (56%) in RPBE. Of 5 differences over 0.3 eV between those cases, r²SCAN+rVV10 had the right sign in 3, and was off by 0.45 eV (55%) on average. One reference was measured in supercritical CO₂, and one is our slope through two measured rates. No barrier of a metal precursor, or on a nitride, was checked. As a rough test of energies, one molecule's ligand exchanges in r²SCAN+rVV10 released this share of a whole cycle's measured heat, which includes the film's condensation: 72% for Al₂O₃. These checks, and any counts of repeated searches, are from calculations in our DFT code, another code. On our DFT code's structures for 81 cases, VASP's barriers and energies differed from that code's by a mean 0.016 eV in r²SCAN+rVV10 (1.4% of their mean size), by 0.009 eV or less in HSE06-D3(BJ) and RPBE (under 1%), and by 0.031 eV in rev-vdW-DF2 (3%). In the 38 quickest of 64 cases that were repeated whole, r²SCAN+rVV10's values differed by a median 0.013 eV (1%). But three of those searches ended with another path or site, and had values up to fourfold, or 1.5 eV, apart. RPBE has no dispersion term, so can put a state that dispersion binds, as it does a large adsorbed molecule, far too high. The methods' agreement is therefore also counted without it."], "members": [{"member": "SiCl₄", "note": "Its own record lists a doubt.", "r²SCAN+rVV10": -0.74, "HSE06-D3(BJ)": -0.55, "rev-vdW-DF2": -0.62, "RPBE": -0.6}, {"member": "Si₂Cl₆", "note": "Its own record lists a doubt. A ligand on its prepared surface had gained or lost an atom. In RPBE another of its products lies lower.", "r²SCAN+rVV10": -0.61, "HSE06-D3(BJ)": -0.55, "rev-vdW-DF2": -0.49, "RPBE": -0.26}], "agreement": {"margin": 0.03, "all methods but RPBE": {"on_each_member's_sign": {"agree": 2, "disagree": 0}, "on_each_pair's_order": {"agree": 0, "disagree": 0, "too_close_to_tell": 1}}, "all methods": {"on_each_member's_sign": {"agree": 2, "disagree": 0}, "on_each_pair's_order": {"agree": 0, "disagree": 0, "too_close_to_tell": 1}}, "HSE06-D3(BJ) against r²SCAN+rVV10": {"on_each_member's_sign": {"agree": 2, "disagree": 0}, "on_each_pair's_order": {"agree": 0, "disagree": 0, "too_close_to_tell": 1}, "mean_difference": 0.125, "mean_absolute_difference_as_percent_of_the_mean_size": 18.5, "mean_absolute_difference_in_changes_between_members_as_percent_of_their_mean_size": 100.0}, "rev-vdW-DF2 against r²SCAN+rVV10": {"on_each_member's_sign": {"agree": 2, "disagree": 0}, "on_each_pair's_order": {"agree": 1, "disagree": 0}, "mean_difference": 0.12, "mean_absolute_difference_as_percent_of_the_mean_size": 17.8, "mean_absolute_difference_in_changes_between_members_as_percent_of_their_mean_size": 0.0}, "RPBE against r²SCAN+rVV10": {"on_each_member's_sign": {"agree": 2, "disagree": 0}, "on_each_pair's_order": {"agree": 1, "disagree": 0}, "mean_difference": 0.245, "mean_absolute_difference_as_percent_of_the_mean_size": 36.3, "mean_absolute_difference_in_changes_between_members_as_percent_of_their_mean_size": 161.5}}}]}